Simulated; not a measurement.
{"formula": "HfW2O8", "space_group": "P-3m1", "property": "Seebeck coefficient against doping and temperature", "of": {"carriers": "holes"}, "method": {"name": "Boltzmann equation at a constant relaxation time, on HSE06's bands with spin–orbit coupling, as our own script fitted them to its levels and r²SCAN's", "program": "The DFT code and BoltzTraP2 26.3.1", "known_error": "In our only tests with gaps over 1 eV in r²SCAN, on three oxides and TiCoSb, whose gaps reach 2.2 eV, it fell short of all 14 measured coefficients, typically by a third."}, "notes": ["BoltzTraP2 interpolated the bands from 72 k-points that symmetry leaves distinct, and misses further points near the edges by about 2 meV.", "Each mass is that of one parabolic band with as many holes and the same conductivity or Seebeck coefficient.", "The values without an axis are for grains of all orientations side by side.", "While one sign of carrier conducts, the coefficient depends on how the relaxation time changes with energy, and not on its length. The second set of values has scattering in proportion to the density of states, which in doped crystals missed measurements by more, nearly always falling short, and sometimes had the wrong sign.", "Doping only moves the Fermi level in the static crystal's bands, which is crude at 10²¹ per cm³. Phonon drag and polarons are left out, and whether the crystal can be so doped or so heated isn't calculated.", "The remaining notes are on the crystal's structure and ground state.", "In a wide-gap oxide of Ti, V, Nb, Ta, Mo or W, the gap in r²SCAN+rVV10 is typically 0 to 15% below the measured edge of absorption, by our tests.", "With spin–orbit coupling a gap in r²SCAN+rVV10 is usually too narrow, so it needn't be nearer the real one than the gap without."], "caution": "Some of these results are doubtful; see the notes after them.", "structure": {"cell": {"a": 5.896, "c": 5.618}, "sites": [["Hf", "1a", 0, 0, 0], ["W", "2d", "1/3", "2/3", 0.3063], ["O", "2d", "1/3", "2/3", 0.6127], ["O", "6i", 0.1665, 0.8335, 0.2066]], "relaxed_in": "r²SCAN+rVV10", "starting_structure": "a calculated one from the Open Quantum Materials Database"}, "values": {"net_doping_per_cm3": [1e+18, 1e+19, 1e+20, 1e+21], "seebeck_coefficient_microvolt_per_K": {"300 K": [781, 583, 385, 191], "600 K": [844, 646, 447, 250], "900 K": [881, 683, 484, 286]}, "seebeck_coefficient_with_scattering_by_density_of_states_microvolt_per_K": {"300 K": [737, 539, 343, 161], "600 K": [819, 621, 423, 227], "900 K": [864, 666, 467, 270]}, "seebeck_coefficient_by_axis_microvolt_per_K": {"a": {"300 K": [776, 578, 380, 185], "600 K": [840, 642, 443, 246], "900 K": [881, 683, 484, 287]}, "c": {"300 K": [794, 596, 398, 205], "600 K": [854, 656, 457, 259], "900 K": [881, 682, 484, 285]}}, "conductivity_over_relaxation_time_1e18_per_ohm_m_s": {"300 K": [0.0071, 0.071, 0.71, 6.5], "600 K": [0.0051, 0.051, 0.51, 4.8], "900 K": [0.004, 0.04, 0.4, 3.8]}, "conductivity_over_relaxation_time_by_axis_1e18_per_ohm_m_s": {"a": {"300 K": [0.0077, 0.077, 0.77, 7.0], "600 K": [0.0053, 0.053, 0.53, 5.0], "900 K": [0.0041, 0.041, 0.41, 4.0]}, "c": {"300 K": [0.0059, 0.059, 0.58, 5.6], "600 K": [0.0047, 0.047, 0.46, 4.5], "900 K": [0.0037, 0.037, 0.37, 3.6]}}, "fermi_level_below_the_valence_band_top_eV": {"300 K": [-0.18, -0.12, -0.06, 0.01], "600 K": [-0.41, -0.29, -0.17, -0.05], "900 K": [-0.66, -0.48, -0.3, -0.12]}, "conductivity_mass_in_electron_masses": {"300 K": [4.0, 4.0, 4.0, 4.3], "600 K": [5.5, 5.5, 5.6, 5.8], "900 K": [7.1, 7.1, 7.1, 7.3]}, "seebeck_mass_in_electron_masses": {"300 K": [9.3, 9.3, 9.3, 8.9], "600 K": [7.6, 7.6, 7.5, 7.3], "900 K": [6.7, 6.7, 6.7, 6.6]}, "highest_power_factor_over_relaxation_time_1e10_W_per_m_K2_s": {"300 K": 24, "600 K": 30, "900 K": 32}, "doping_at_that_power_factor_per_cm3": {"300 K": 1e+21, "600 K": 1e+21, "900 K": 1e+21}, "seebeck_coefficient_at_that_power_factor_microvolt_per_K": {"300 K": 191, "600 K": 250, "900 K": 286}, "gap_of_these_bands_eV": 5.17}, "ground_state": {"method": "r²SCAN+rVV10", "program": "dft", "energy_above_hull_meV_per_atom": 77, "magnetic_order": "none"}, "notes_on_the_results": {"notes": ["The bands are r²SCAN's, corrected by a fit to HSE06's own levels at 38 k-points. Near the edges the fit misses a point that is left out of it by about 3 meV, on average.", "The bands have a gap of 5.17 eV, against a gap of 4.10 eV in r²SCAN with spin–orbit coupling.", "Within 0.3 eV of their top, the valence bands have maxima at Γ (one valley), at a point near k = (0, 0.36, 0.17) (6 valleys), at Γ (one valley, shared by 2 bands, 0.08 eV lower), at Γ (one valley, 0.12 eV lower) and further off at other points. Here k is in the reciprocal axes of the conventional cell. Valleys with a barrier of under 15 meV between them count as one.", "The highest power factor is sought among the dopings of 10¹⁷ to 10²¹ per cm³ that give the coefficient the carriers' own sign, and leave the Fermi level within 0.5 eV of the gap. At 300, 600 and 900 K it is still rising at one of those limits."]}, "run_times": {"this_property": ["r²SCAN single point, 2 runs (11 atoms): 6 s (4×4×4 k-mesh) and 10 s (336 k-points) on 4 vCPUs (AMD EPYC).", "r²SCAN single point with band energies, 3 runs (11 atoms, 4×4×4 k-mesh): from 5 s (bands at 27 k-points) to 9 s (bands at 24 k-points) on 4 vCPUs (AMD EPYC), summing to 22 s.", "r²SCAN+SOC single point with band energies, 3 runs (11 atoms, 4×4×4 k-mesh): from 12 s (bands at 44 k-points) to 13 s (bands at 22 k-points) on 16 vCPUs (Intel Xeon), summing to 38 s.", "r²SCAN+SOC single point with band energies (11 atoms, 4×4×4 k-mesh, bands at 7 k-points): 15 s on 4 vCPUs (Intel Xeon).", "Gaussian-process model of a hybrid's correction to the bands, 3 runs: 1 to 2 s each on 4 vCPUs (AMD EPYC), summing to 4 s.", "HSE06+SOC single point with band energies, 2 runs (11 atoms, 3×3×3 k-mesh, light settings): 2.2 min (bands at 13 k-points) and 2.4 min (bands at 18 k-points) on 16 vCPUs (Intel Xeon).", "BoltzTraP2, band interpolation and Boltzmann transport (11 atoms, 10 bands, 72 irreducible k-points): 6 s on 4 vCPUs (AMD EPYC).", "BoltzTraP2, band interpolation and search for valleys (11 atoms, 10 bands, 72 irreducible k-points): 3 s on 4 vCPUs (AMD EPYC).", "Together these used 88 vCPU-minutes."]}}